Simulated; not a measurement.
{"molecule": "GeCl3(OiPr)", "what": "The cross section and rate for the ionisation of trichloro(isopropoxy)germane by electrons, with its polarisability, in the gas", "formula": "C3H7Cl3GeO", "ligands": {"OiPr": "isopropoxo"}, "about": "Each species is calculated as one molecule in vacuum, in its lowest form found. Molecules are chosen to fill series, and some have never been made.", "series": ["The ions of MCl3(OiPr), in the gas", "The ions of Ge(OiPr)X3, in the gas", "The ions of GeCl3X, in the gas"], "method": {"structure": "The lowest form found of the neutral, a singlet, from starts that the learned potential OrbMol-v2 proposed. It was relaxed in ωB97X-D3(BJ), in PySCF.", "cross_section": "The binary-encounter-Bethe (BEB) model of Kim and Rudd (Phys. Rev. A 50, 3954), a formula with no fitted constant, on the binding and kinetic energies of Hartree–Fock orbitals from PySCF 2.15.1. Those are in def2-TZVP. The level with the largest share (89%) of the orbital that ωB97X-D3(BJ)'s ion lacks is moved to ωB97M-V's vertical ionisation energy, as is any that lies above that, and the others keep Hartree–Fock's energies, which are often too deep. The rates depend strongly on those levels, so they're rougher than the peak. It's the total over all the ions that a collision gives, but leaves out excitation followed by autoionisation. Orbitals of like energies are listed together. Atoms beyond Ne have that basis uncontracted, and SBKJC core potentials, after Huo and Kim (Chem. Phys. Lett. 319, 576). Ionisation from those cores is left out.", "on_G₀W₀'s_levels": "The same sum, on ωB97X-D3(BJ)'s orbitals in that basis, with their binding energies from PySCF's G₀W₀ (density-fitted, by analytic continuation), and with no level moved. Each estimates a band of the photoelectron spectrum, without spin–orbit coupling, though beyond about 20 eV a real band often breaks up into satellites. Levels that DFT puts deeper than 40 eV only keep DFT's energies, and are marked so. A level's make-up is Löwdin's, in the free atoms' orbitals.", "dipole_and_polarisability": "ωB97M-V without its VV10 term, in PySCF, with all electrons in x2c-TZVPPall and diffuse functions. The polarisability is the electronic part alone, from the dipole in small static fields."}, "checks_against_measurements": ["On 13 measured peak cross sections of main-group molecules (etchants, CO2 and halides of Si, Ga, Ge and Sn), BEB on Hartree–Fock's levels is off by a mean of 1.54 Å² (20.6%), and it misses the limits that were set beforehand (20% in values, 50% in their differences, and 85% of those with the right sign). Its mean signed error is -9.8%, and its largest is 3.71 Å². Its differences between related molecules are 38% off, and 10 of the 11 that are clearly not zero have the right sign. On those 13, BEB on G₀W₀'s levels is off by 22.7%, and misses the limits too. On 7 more (alcohols, oxides of nitrogen and C2H2), which are too few to judge, the two are off by 12.5% and 20.6%, or 16.1% and 19.5% with a rough value for SiMe4.", "The rates, and the cross sections away from the peak, aren't checked.", "On 240 measured photoelectron bands up to 20 eV, of 50 small closed-shell molecules with no metal (matched in order), G₀W₀ is off by a mean of 0.24 eV (1.6%) and at most 1.0 eV, which passes the limit of 3% that was set beforehand. On 58 measured first bands of closed shells, many with heavy atoms, G₀W₀ is off by a mean of 0.15 eV (1.3%) and at most 0.5 eV, which passes the limit of 3% that was set beforehand. Radicals' aren't checked.", "On 16 measured polarisabilities (of hydrides, halides, three metallocenes and OsO4), ωB97M-V is off by a mean of 0.31 Å³ (3.6%), which passes the limit of 6% that was set beforehand, as do its trends. It had no case like this one, so this counts as unchecked."], "vertical_ionisation_energy_eV": {"ωB97M-V": 10.66, "PBE0-D3(BJ)": 10.41, "r²SCAN-D4": 10.14, "B2GP-PLYP-D3(BJ)": 10.79}, "Hartree–Fock_orbitals_[binding_eV,kinetic_eV,electrons]": [[12.5, 47.2, 2, "moved to the ionisation energy"], [12.8, 37.8, 2], [12.9, 25.5, 4], [13.0, 26.3, 2], [13.6, 24.7, 6], [14.1, 33.5, 2], [14.6, 36.2, 2], [15.0, 27.0, 2], [15.1, 30.6, 2], [15.3, 23.4, 2], [15.6, 26.8, 2], [17.1, 35.8, 4], [17.8, 25.5, 2], [20.4, 28.6, 2], [22.2, 38.4, 2], [25.8, 35.2, 2], [28.7, 39.7, 2], [30.0, 14.8, 4], [31.0, 13.6, 2], [37.1, 66.9, 2], [306.2, 435.9, 6], [560.0, 794.4, 2]], "BEB_cross_section_Å²": {"12 eV": 0.119, "15 eV": 1.41, "20 eV": 5.96, "30 eV": 12.8, "50 eV": 18.7, "70 eV": 20.1, "100 eV": 19.7, "200 eV": 15.7, "500 eV": 9.18, "1000 eV": 5.55}, "its_peak": {"eV": 76, "Å²": 20.2}, "BEB_rate_coefficient_for_Maxwellian_electrons_m³_per_s": {"kT = 2 eV": {"value": 2.1e-16, "with_the_methods'_highest_and_lowest_ionisation_energies": [2e-16, 2.3e-16]}, "kT = 3 eV": {"value": 2.4e-15, "with_the_methods'_highest_and_lowest_ionisation_energies": [2.4e-15, 2.5e-15]}, "kT = 5 eV": {"value": 2e-14, "with_the_methods'_highest_and_lowest_ionisation_energies": [2e-14, 2.1e-14]}, "kT = 10 eV": {"value": 1.2e-13, "with_the_methods'_highest_and_lowest_ionisation_energies": [1.2e-13, 1.2e-13]}}, "on_G₀W₀'s_levels": {"G₀W₀_levels_[binding_eV,kinetic_eV,electrons,make-up]": [[11.1, 53.8, 2, "56% O 2p, 24% C 2p"], [11.8, 43.6, 2, "35% O 2p, 24% C 2p"], [12.2, 25.2, 6, "97% Cl 3p"], [12.7, 23.4, 2, "97% Cl 3p"], [12.8, 25.7, 4, "80% Cl 3p"], [13.2, 33.6, 2, "56% C 2p, 31% H 1s"], [13.5, 39.5, 2, "31% O 2p, 30% C 2p"], [14.1, 30.8, 2, "33% C 2p, 23% H 1s"], [14.2, 27.7, 2, "58% C 2p, 36% H 1s"], [14.5, 23.6, 4, "57% Cl 3p"], [15.5, 33.5, 2, "41% C 2p, 24% O 2p"], [15.9, 32.9, 2, "51% C 2p"], [16.6, 27.6, 2, "29% C 2p, 28% Cl 3p"], [18.6, 28.1, 2, "22% C 2p"], [20.0, 38.3, 2, "24% C 2s, 22% H 1s"], [22.9, 36.1, 2, "48% C 2s, 32% H 1s"], [25.0, 41.0, 2, "52% C 2s, 21% H 1s"], [25.3, 14.9, 4, "86% Cl 3s"], [26.5, 14.1, 2, "73% Cl 3s"], [31.3, 66.0, 2, "62% O 2s"], [280.2, 435.5, 6, "99% C 1s", "DFT's"], [523.6, 793.8, 2, "100% O 1s", "DFT's"]], "BEB_cross_section_Å²": {"12 eV": 0.0841, "15 eV": 2.28, "20 eV": 7.61, "30 eV": 15.2, "50 eV": 21.5, "70 eV": 22.8, "100 eV": 22.1, "200 eV": 17.3, "500 eV": 10.1, "1000 eV": 6.07}, "its_peak": {"eV": 73, "Å²": 22.8}, "BEB_rate_coefficient_for_Maxwellian_electrons_m³_per_s": {"kT = 2 eV": 3e-16, "kT = 3 eV": 3.2e-15, "kT = 5 eV": 2.6e-14, "kT = 10 eV": 1.5e-13}, "agreement": "Its first level, at 11.07 eV, is 4% above ωB97M-V's vertical ionisation energy. Its peak is 13% above that on Hartree–Fock's levels, and its rate at kT = 3 eV is 36% above theirs."}, "in_ωB97M-V": {"dipole_moment_D": 1.95, "mean_polarisability_Å³": 16.6}, "atoms_in_ωB97X-D3(BJ)_Å": "Ge 0.000 0.000 0.000; Cl -0.852 0.971 -1.661; Cl -0.227 1.193 1.740; Cl 2.080 -0.284 -0.307; C 0.145 -3.677 0.677; C -0.393 -2.389 1.280; C -1.590 -2.598 2.193; O -0.806 -1.524 0.192; H 1.008 -3.469 0.027; H 0.464 -4.370 1.472; H -0.636 -4.167 0.076; H 0.414 -1.898 1.855; H -1.324 -3.259 3.033; H -2.418 -3.059 1.631; H -1.938 -1.637 2.601", "run_times": ["ωB97X-D3(BJ) relaxations of a neutral species, with its vibrations, and its single points in four functionals and with spin–orbit coupling, and its ions at that structure, its Hartree–Fock orbitals and its dipole in small fields, in PySCF (15 atoms): 1,312 s on 8 vCPUs (AMD EPYC).", "ωB97X-D3(BJ) single points of a neutral and its cation, with the neutral's Hartree–Fock orbitals and G0W0 levels, in PySCF (15 atoms): 185 s on 8 vCPUs (Intel Xeon)."]}